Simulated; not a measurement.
{"formula": "Y2GaAl2", "space_group": "C2/m", "property": "electric field gradients and quadrupole couplings", "method": {"name": "r²SCAN", "program": "dft", "known_error": "In our tests on 74 crystals, none a known magnet or with a U, 83 quadrupole couplings lay typically 10% from the measured ones, but small ones can be far off, and in four salts with nearly degenerate d orbitals Fe's Mössbauer splittings were mostly 1.6 to 3 times too large."}, "notes": ["The gradients are for atoms at rest. Vzz is the tensor's principal value of largest size. A coupling is the size of eQVzz/h, for the isotope's tabulated quadrupole moment Q (Stone, IAEA, INDC(NDS)-0833, 2021). A site's number counts its element's sites in the structure's order.", "The gradients are those of the magnetic state, whose order, uneven filling of the orbitals or slight distortion can give a site a gradient or an asymmetry that the structure's symmetry forbids. Where it makes a site's atoms differ, the largest is given. An NQR line leaves out the hyperfine field of that order, which would split it."], "caution": "Some of these results are doubtful; see the notes after them.", "values": {"sites": {"Y1": {"Vzz_1e21_V_per_m2": 3.11, "asymmetry": 0.9}, "Y2": {"Vzz_1e21_V_per_m2": -3.65, "asymmetry": 0.4}, "Ga": {"Vzz_1e21_V_per_m2": 3.12, "asymmetry": 0.18, "isotope": "69Ga", "quadrupole_coupling_size_MHz": 12.9, "highest_NQR_line_MHz": 6.48}, "Al1": {"Vzz_1e21_V_per_m2": 1.28, "asymmetry": 0.47, "Vzz_axis": "at 77° to its shortest bond (to Ga)", "isotope": "27Al", "quadrupole_coupling_size_MHz": 4.55, "highest_NQR_line_MHz": 1.31}, "Al2": {"Vzz_1e21_V_per_m2": 1.73, "asymmetry": 0.69, "Vzz_axis": "towards a neighbouring Ga", "isotope": "27Al", "quadrupole_coupling_size_MHz": 6.12, "highest_NQR_line_MHz": 1.71}}}, "structure": {"cell": {"a": 10.758, "b": 4.388, "c": 10.592, "beta": 116.98}, "sites": [["Y", "4i", 0.005, 0, 0.3266], ["Y", "4i", 0.184, 0, 0.1026], ["Ga", "4i", 0.2819, 0, 0.6634], ["Al", "4i", 0.3564, 0, 0.4383], ["Al", "4i", 0.4772, 0, 0.1134]], "relaxed_in": "r²SCAN", "starting_structure": "a calculated one from the Alexandria database"}, "ground_state": {"method": "r²SCAN", "program": "dft", "energy_above_hull_meV_per_atom": 73, "magnetic_order": "ferromagnetic", "kind_of_order_is_decided_in_this_method": false}, "notes_on_the_results": {"notes": ["By Löwdin's projections, Al1's p orbital along the axis of Vzz holds 0.70 electrons, and the two across it 0.76 each on average; Al2's p orbital along the axis of Vzz holds 0.72 electrons, and the two across it 0.88 each on average. These counts move charge from anions to cations, so they compare only between sites with like neighbours, and to about 0.03 electron. In our tests an imbalance of under 0.2 electron followed the gradient poorly.", "At Y1, Y2 and Ga, a coarser mesh of k-points may change the gradient by up to a quarter, or by 0.04 × 10²¹ V/m² where it is small.", "Where the asymmetry is near 1, Vzz's sign and axis say little.", "The remaining notes are on the crystal's structure and ground state.", "The magnetic order is undecided, since the lowest states are too close to rank with confidence. DFT often gives a metal weak moments that the real one lacks, so this one's may not be real."]}, "run_times": {"this_property": ["r²SCAN single point with electric field gradients, 2 runs (10 atoms, spin-polarised): 68 s (960 k-points) and 2.1 min (1,920 k-points) on 16 vCPUs (AMD EPYC).", "r²SCAN single point (10 atoms, 512 k-points, spin-polarised): 48 s on 16 vCPUs (AMD EPYC).", "Together these used 65 vCPU-minutes."]}}